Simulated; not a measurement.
{"formula": "MgPt5Zn2", "space_group": "I4/mmm", "property": "optical response and colour of a metal", "method": {"name": "r²SCAN", "program": "dft", "known_error": "In our tests on 21 metals, its reflectance near 633 nm missed the measured one by 4 percentage points in the median, but by 19 to 28 in copper, TiN and AuAl₂, and in an earlier test by 38 in VN."}, "notes": ["The spectrum is that of independent particles, without local fields or spin–orbit coupling. The free electrons' damping isn't calculated, but taken as 0.1 eV. The transitions between bands are smeared by 0.1 eV, and their lifetimes, which would smooth peaks and dips, are left out.", "A reflectance is a flat surface's at normal incidence, and the colour is that of its mirror reflection in daylight. They and ε are means over polarisations. The film is free-standing and has that mean ε, and the sunlight is AM1.5G. The sphere is far smaller than the wavelength, and a value for a range is a mean over photon energy.", "The lowest plasmon is taken as the first energy at which ε₁ rises through zero with an ε₂ under 2, or under 5 if that zero is sharp."], "structure": {"cell": {"a": 4.03, "c": 14.505}, "sites": [["Mg", "2a", 0, 0, 0], ["Pt", "2b", 0, 0, 0.5], ["Pt", "8g", 0, 0.5, 0.1335], ["Zn", "4e", 0, 0, 0.2491]], "relaxed_in": "r²SCAN", "starting_structure": "a calculated one from the Alexandria database"}, "values": {"unscreened_plasma_energy_of_free_electrons_eV": 3.66, "least_unscreened_plasma_energy_over_polarisations_eV": 3.32, "polarisation_of_plasmon_and_onset": "across c", "lowest_plasmon_eV": null, "interband_onset_eV": null, "reflectance_percent": {"450 nm": 62, "550 nm": 64, "633 nm": 64, "650 nm": 63}, "permittivity_at_633_nm": {"ε1": -4.7, "ε2": 31}, "interband_ε2": {"0.5 eV": 129, "0.75 eV": 65, "1 eV": 37, "1.25 eV": 33, "1.5 eV": 34, "2 eV": 30, "3 eV": 12, "5 eV": 5.9}, "plasmonic_quality_−ε1/ε2_at_633_nm": 0.15, "colour_CIELAB": {"L*": 84, "a*": -1, "b*": 1, "C*": 2}, "sunlight_absorbed_by_an_opaque_piece_percent": 36, "daylight_through_a_10_nm_film_percent": 16, "width_of_hyperbolic_range_eV": 0.0, "absorption_of_a_small_sphere_in_water_um2_per_um3": {"400 to 700 nm": 14, "700 to 1350 nm": 4.3}, "mean_interband_ε2_from_800_to_2500_nm": 54}, "ground_state": {"method": "r²SCAN", "program": "dft", "energy_above_hull_meV_per_atom": 24, "magnetic_order": "none"}, "notes_on_the_results": {"notes": ["The free electrons' plasma energy is 3.66 eV (3.8 across c and 3.3 along c). The plasmon is given for light polarised across c, where the crystal conducts best. That polarisation's ε₁ first rises through zero at 0.34 eV, but with an ε₂ of 110 that is too damped to count as a plasmon. That polarisation has no plasmon up to 24 eV.", "Up to 8 eV, the mean ε₂ of the transitions between bands has a local peak of 132 at 0.5 eV. For light polarised across c, the ε₂ of the transitions between bands is already over 1 at 0.3 eV, the lowest energy that is looked at, so no onset is given.", "At 633 nm, depending on the polarisation, it reflects 62% across c and 68% along c, a contrast of 6 points.", "The absorption of a small sphere of it in water has no strong, clear peak between 0.5 and 5 eV, but rises to 67 μm² per μm³ by 5 eV. The sphere's plasmon needs ε₁ near −3.5 and a small ε₂.", "From 5.97 eV to 6.77 eV, ε₁ is negative for one polarisation and positive for another, and that is the widest of several such stretches. But to count as hyperbolic it has to be larger in size than ε₂ in both, and no such range is 0.05 eV wide. Within that stretch it comes nearest at 6.20 eV, where ε is 0.38 + 5.6i across c and −0.50 + 6.1i along c."]}, "run_times": {"this_property": ["r²SCAN single point with independent-particle optics (8 atoms, 512 k-points, 62 empty bands, k·p interpolation between the k-points): 14 min on 4 vCPUs (AMD EPYC)."]}}